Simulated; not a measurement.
{"formula": "Sr3Au2", "space_group": "R-3", "property": "Raman spectrum", "method": {"name": "harmonic modes at Γ, from force constants by perturbation theory in r²SCAN", "program": "The DFT code, with our own scripts for the modes and their symmetries", "known_error": "In our tests on 8 metals, half of 23 measured Raman lines were met within 2.1%, but three were 13 to 15% off."}, "notes": ["The lines' areas aren't calculated.", "The k-points can move a metal's low modes far: in our tests a denser mesh raised one by half in one metal, and made a large imaginary one real in another.", "The values leave out spin–orbit coupling."], "caution": "Some of these results are doubtful; see the notes after them.", "values": {"lines_allowed_by_symmetry": 14, "strongest_line_cm-1": null, "strongest_line_percent_of_area": null, "strongest_line_efficiency_1e-9_per_cm_per_sr": null, "total_efficiency_1e-9_per_cm_per_sr": null, "lines": [{"frequency_cm-1": 36, "symmetry": "Eg", "kinetic_energy_and_motion": "Au 89%"}, {"frequency_cm-1": 36, "symmetry": "Ag", "kinetic_energy_and_motion": "Au 87%"}, {"frequency_cm-1": 49, "symmetry": "Eg", "kinetic_energy_and_motion": "Au 86%"}, {"frequency_cm-1": 56, "symmetry": "Ag", "kinetic_energy_and_motion": "Au 96%"}, {"frequency_cm-1": 57, "symmetry": "Eg", "kinetic_energy_and_motion": "Au 88%"}, {"frequency_cm-1": 63, "symmetry": "Ag", "kinetic_energy_and_motion": "Au 93%"}, {"frequency_cm-1": 76, "symmetry": "Eg", "kinetic_energy_and_motion": "Sr 89%"}, {"frequency_cm-1": 85, "symmetry": "Eg", "kinetic_energy_and_motion": "Sr 92%"}, {"frequency_cm-1": 85, "symmetry": "Ag", "kinetic_energy_and_motion": "Sr 93%"}, {"frequency_cm-1": 95, "symmetry": "Ag", "kinetic_energy_and_motion": "Sr 94%"}, {"frequency_cm-1": 97, "symmetry": "Ag", "kinetic_energy_and_motion": "Sr 93%"}, {"frequency_cm-1": 104, "symmetry": "Eg", "kinetic_energy_and_motion": "Sr 84%, Au 16%"}, {"frequency_cm-1": 112, "symmetry": "Ag", "kinetic_energy_and_motion": "Sr 96%"}, {"frequency_cm-1": 126, "symmetry": "Eg", "kinetic_energy_and_motion": "Sr 98%"}], "optical_modes_by_where_symmetry_allows_them": {"Raman": "7Ag + 7Eg", "infrared": "7Au + 7Eu"}}, "structure": {"cell": {"a": 9.653, "c": 18.552}, "sites": [["Sr", "3a", 0, 0, 0], ["Sr", "6c", 0, 0, 0.2006], ["Sr", "18f", 0.0115, 0.2624, 0.5931], ["Au", "18f", 0.0239, 0.6115, 0.5673]], "relaxed_in": "r²SCAN", "starting_structure": "a measured one from the Crystallography Open Database"}, "ground_state": {"method": "r²SCAN", "program": "dft", "energy_above_hull_meV_per_atom": 0, "magnetic_order": "none"}, "notes_on_the_results": {"notes": ["In r²SCAN the crystal has no gap, so any laser would be in resonance.", "A separate calculation of its harmonic spectrum, by frozen waves, found no imaginary mode at its own wavevectors."]}, "run_times": {"this_property": ["r²SCAN DFPT Γ-point phonons with their ground state (15 atoms, 175 k-points): 20 min on 16 vCPUs (AMD EPYC)."]}}